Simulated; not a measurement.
{"formula": "C15H15NO", "space_group": "P2_1", "property": "refractive index and optical absorption", "method": {"name": "r²SCAN+rVV10 by independent particles, moved to HSE06's gap, without excitons, local fields, phonons or spin–orbit coupling", "program": "dft", "known_error": "In our tests on three crystals of molecules or rare-gas atoms the refractive index was 6 to 9% too high, partly because their relaxed cells are denser than the measured ones."}, "notes": ["The onsets rest on HSE06's gap, which is too narrow in such crystals, and leave out excitons, which lower a real edge and so take back much of that error, or reverse it. In our two tests, that gap lay 0.3 and 0.4 eV above the measured edge of absorption.", "The remaining notes are on the crystal's structure and ground state.", "In a crystal of molecules, the gap in r²SCAN+rVV10 was typically 35 to 45% narrower than by G₀W₀ in our tests."], "values": {"refractive_index_at_long_wavelengths": 1.74, "electronic_permittivity": 3.02, "refractive_index_at_589_nm": 1.77, "refractive_index_at_589_nm_by_polarisation": {"at 24° from a": 1.74, "along b": 1.78, "at 42° from c": 1.8}, "birefringence_at_long_wavelengths": 0.057, "birefringence_at_589_nm": 0.065, "abbe_number": 27, "onset_of_direct_absorption_at_1_per_μm_eV": 5.37, "onset_above_band_gap_eV": 0.1, "onset_of_direct_absorption_at_10_per_μm_eV": 5.39, "direct_absorption_at_589_nm_per_μm": 0, "efficiency_of_an_ideal_solar_cell_0.5_μm_thick_by_direct_absorption_percent": 0.0}, "structure": {"cell": {"a": 7.152, "b": 10.04, "c": 8.506, "beta": 107.68}, "sites": [["C", "2a", 0.0219, 0, 0.1265], ["C", "2a", 0.0367, 0.237, 0.6457], ["C", "2a", 0.0569, 0.211, 0.491], ["C", "2a", 0.1103, 0.3781, 0.906], ["C", "2a", 0.139, 0.3419, 0.7406], ["C", "2a", 0.1751, 0.2911, 0.4273], ["C", "2a", 0.2365, 0.9857, 0.1896], ["C", "2a", 0.2617, 0.4199, 0.6781], ["C", "2a", 0.2785, 0.3958, 0.5222], ["C", "2a", 0.3075, 0.4056, 0.0362], ["C", "2a", 0.334, 0.9386, 0.7153], ["C", "2a", 0.3506, 0.5247, 0.124], ["C", "2a", 0.3757, 0.8199, 0.8039], ["C", "2a", 0.4474, 0.3038, 0.0724], ["C", "2a", 0.4706, 0.0413, 0.753], ["H", "2a", 0.0206, 0.6268, 0.5787], ["H", "2a", 0.0579, 0.6748, 0.3068], ["H", "2a", 0.0435, 0.5882, 0.8382], ["H", "2a", 0.0811, 0.1915, 0.9747], ["H", "2a", 0.1352, 0.9515, 0.9402], ["H", "2a", 0.187, 0.2734, 0.3048], ["H", "2a", 0.1954, 0.9507, 0.6189], ["H", "2a", 0.246, 0.6062, 0.098], ["H", "2a", 0.2962, 0.8857, 0.2054], ["H", "2a", 0.2685, 0.7401, 0.7769], ["H", "2a", 0.3227, 0.0616, 0.2705], ["H", "2a", 0.3456, 0.4999, 0.7531], ["H", "2a", 0.3731, 0.4576, 0.4744], ["H", "2a", 0.4167, 0.2111, 0.0035], ["H", "2a", 0.4385, 0.1349, 0.6863], ["O", "2a", 0.0092, 0.2782, 0.9643], ["N", "2a", 0.1413, 0.0295, 0.018]], "relaxed_in": "r²SCAN+rVV10", "starting_structure": "a measured one from the Crystallography Open Database"}, "ground_state": {"method": "r²SCAN+rVV10", "program": "dft", "energy_above_hull_meV_per_atom": 196, "magnetic_order": "none"}, "notes_on_the_results": {"notes": ["Every transition is moved up by 0.80 eV, which makes the least direct gap 5.37 eV, as in HSE06. The band gap in HSE06 is 5.27 eV, and without phonons nothing is absorbed between the two.", "The transition across r²SCAN+rVV10's least direct gap, at Γ, is weak: its Kane energy 2|p|²/m is 0.48 eV, as a mean over polarisations. The first transition at that point whose mean Kane energy is 1 eV or more lies 0.13 eV higher. But absorption is strong just above that gap, so the transition across the least direct gap doesn't describe the edge.", "Up to 12 eV, the mean ε₂, smoothed by 0.1 eV, has a peak of 7.1 at 6.0 eV."]}, "run_times": {"this_property": ["HSE06 single point with band energies (64 atoms, 12 k-points, bands at 9 k-points): 74 s on 16 vCPUs (Intel Xeon).", "r²SCAN+rVV10 single point with independent-particle optics (64 atoms, 36 k-points, 233 bands, k·p interpolation between the k-points): 88 s on 16 vCPUs (Intel Xeon).", "r²SCAN+rVV10 single point with independent-particle optics (64 atoms, 36 k-points, 1 k-point for the optics, 101 empty bands): 30 s on 16 vCPUs (AMD EPYC).", "Together these used 51 vCPU-minutes."]}}